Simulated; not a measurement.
{"material": "amorphous SiO₂/largely crystalline HfO₂ with an oxide layer of 75% Ce and 25% Nb", "family": "dipole layers between amorphous silica and largely crystalline hafnia", "design": {"dopant": "Nb", "codopant": "Ce", "share": 75}, "added_cations_1e14_per_cm2": {"Ce": 5.44, "Nb": 1.81}, "method": "Learned potentials made this structure. NEP89 quenched the two films, and PET-MAD relaxed them, and then, with every mass set to 25 u, melted the middle of the stack at 5000 K, held it at 3200 K for 4.5 ps, cooled it to 1400 K in 9 ps and then to 100 K, and relaxed it. r²SCAN at 500 eV (PAW, Γ point, dipole correction) then relaxed it for up to 12 steps, towards 0.12 eV/Å. Atoms tagged 0 stayed where the potentials put them, and those tagged 2 moved as one body. The undoped stacks' and crystalline oxides' values were calculated beforehand in the DFT code, with the same PAW files. A threshold shift is the vacuum step of a blank, which is the same stack with a layer of HfO₂, less this stack's.", "check_against_measurements": "This method missed its check: for six elements, differences between mean shifts were 0.32 V off, where 0.25 was allowed and predicting no change gives 0.44. That supports a large change's direction, and not its size. The other quantities are unchecked. No measured shift was compared for Ce. No measured shift was compared for Nb.", "limits": "There is no silicon channel, gate metal or fixed charge, and the layer was put at the interface by hand. The potentials have no explicit long-range electrostatics. PET-MAD's energies favour large dipoles more than r²SCAN's do, so it probably exaggerates differences between layers. The slab's free faces can set its gap. The melt's height is fixed by an assumed volume for each oxide, which the added thickness mostly repeats.", "note": "This is one small glass. Its step scatters from glass to glass by 0.6 to 1.2 V, depending on the layer, so only the mean of many is a prediction. A state's shares are as the DFT code divides it among the atoms, and another division would give other shares.", "zero_of_the_shifts": "The blank only adds HfO₂ to HfO₂, which should shift nothing, yet its vacuum step lies 0.26 ± 0.05 V from that of the stack with no layer, for an unknown cause. So the zero of these shifts is unsure by about that much, and those from the blank were mostly more negative than the measured ones.", "threshold_shift_of_all_cells_V": {"mean": -0.548, "standard_error": 0.058, "cells": 121, "mean_from_the_stack_with_no_layer": -0.285}, "r2SCAN": {"vacuum_step_hafnia_less_silica_eV": -1.617, "slab_gap_eV": 1.687, "highest_filled_state_shares": {"O": 0.91, "Si": 0.01, "Hf": 0.03, "Ce": 0.04, "Nb": 0.0}, "lowest_empty_state_shares": {"O": 0.04, "Si": 0.0, "Hf": 0.0, "Ce": 0.95, "Nb": 0.0}, "threshold_shift_V": 0.247, "largest_force_left_eV_per_angstrom": 1.037, "dopants": {"Ce": {"effective_coordination_number": 5.56, "oxygen_bond_angstrom": 2.247, "share_of_its_oxygens_on_Si": 0.45, "share_of_its_oxygens_on_Hf": 0.58}, "Nb": {"effective_coordination_number": 4.64, "oxygen_bond_angstrom": 1.893, "share_of_its_oxygens_on_Si": 0.56, "share_of_its_oxygens_on_Hf": 0.0}}, "Si_O_Si_bridges": 36, "oxygens_on_one_Si": 24, "O_O_bonds": 0}, "structure_from_the_learned_potentials": {"cell_angstrom": [10.5, 10.5, 30.0], "elements": "O O Si O O O O Si Si O O Si O O O Si O O Si Si Si O O Si O O O Si O O Si Si O O O O O Si Si O O O Si Si O O Si O O Si O O O O O O O O O Si O Si Si O O O O Si Si O O Si Hf O O O Hf Hf O O O Hf O Hf O Hf Hf O O Hf Hf O O O O Hf O O O O Hf Hf O Hf Hf O O O O O O O O O Hf Hf Hf Hf O O O O O Hf O O Hf O O O O Hf O O O Hf Hf O O O Hf O O O O O Ce Ce O Nb O O O O Ce O O Ce O O Ce Nb O O O O Ce O O", "tags": "1000101110101100011011011111001100111011010100010001010111100101000010001122121211112122222221222112121221121122111212221221111111121222112212211111111111111111111111111", "positions_angstrom": [[9.608, 2.475, 11.64], [0.514, 7.755, 8.239], [7.578, 5.099, 6.278], [5.448, 2.96, 7.632], [5.706, 4.157, 14.715], [6.96, 9.418, 6.06], [8.606, 0.141, 15.03], [6.271, 5.44, 15.534], [3.104, 0.263, 9.788], [1.35, 4.02, 5.693], [1.948, 9.882, 13.266], [0.034, 3.964, 6.678], [1.983, 0.749, 10.825], [2.92, 3.702, 18.927], [3.249, 5.728, 5.924], [6.077, 6.374, 8.531], [7.47, 6.648, 5.704], [9.912, 6.051, 9.988], [2.459, 3.44, 13.31], [3.808, 7.034, 6.688], [8.129, 3.031, 11.433], [7.546, 2.286, 10.08], [5.039, 7.69, 5.859], [9.57, 8.332, 12.479], [1.276, 6.743, 14.291], [7.482, 10.202, 10.602], [6.889, 9.021, 13.05], [9.197, 5.84, 11.395], [6.71, 7.757, 7.964], [0.316, 5.029, 7.869], [7.848, 0.804, 9.467], [1.819, 9.944, 16.813], [4.504, 6.445, 8.062], [2.979, 3.756, 7.765], [3.288, 0.67, 18.874], [4.369, 9.967, 10.416], [3.877, 2.66, 13.364], [4.164, 3.02, 8.589], [10.198, 6.276, 14.185], [9.396, 7.714, 14.043], [4.05, 3.232, 5.441], [1.976, 5.839, 9.706], [5.555, 2.891, 6.026], [1.7, 9.006, 19.657], [9.461, 0.794, 8.872], [3.743, 1.508, 8.997], [9.966, 0.881, 7.342], [0.415, 9.512, 16.166], [0.534, 10.145, 7.03], [2.902, 4.169, 6.173], [2.411, 9.718, 8.769], [6.151, 6.392, 10.138], [6.595, 4.036, 5.513], [8.065, 4.678, 11.24], [0.008, 2.388, 7.066], [8.463, 7.294, 11.707], [9.995, 5.472, 12.773], [2.202, 4.037, 11.791], [3.789, 6.01, 11.697], [0.559, 6.25, 8.88], [9.084, 4.483, 6.112], [2.479, 6.006, 15.148], [1.488, 8.949, 7.683], [4.119, 4.011, 9.919], [8.576, 0.774, 6.532], [6.12, 1.372, 5.85], [6.996, 5.216, 7.813], [7.029, 0.372, 6.786], [3.005, 4.977, 10.697], [2.605, 8.134, 6.797], [6.599, 0.377, 8.411], [6.583, 7.89, 6.34], [1.822, 1.978, 19.094], [8.566, 9.043, 20.518], [6.483, 5.523, 24.551], [1.564, 0.275, 22.745], [4.3, 3.76, 20.438], [2.675, 9.022, 23.027], [8.193, 2.038, 20.924], [9.34, 3.773, 22.547], [0.239, 5.452, 20.629], [9.565, 0.399, 16.725], [2.581, 4.543, 14.514], [9.594, 3.858, 20.357], [4.04, 2.025, 24.515], [3.968, 7.8, 16.839], [0.088, 0.271, 24.132], [4.094, 0.275, 22.551], [9.289, 2.024, 24.506], [2.678, 2.024, 23.036], [7.925, 5.522, 23.023], [9.288, 5.527, 24.502], [6.484, 9.018, 24.552], [2.919, 2.055, 20.944], [1.232, 2.023, 24.559], [5.339, 0.269, 24.136], [4.091, 3.772, 22.552], [0.736, 7.728, 19.832], [9.427, 2.39, 16.461], [6.81, 3.77, 22.744], [4.741, 7.279, 20.528], [5.338, 7.27, 24.13], [2.319, 6.18, 16.751], [5.338, 3.771, 24.137], [7.926, 2.022, 23.029], [5.623, 3.555, 18.756], [9.464, 9.912, 12.421], [1.561, 3.773, 22.746], [3.004, 5.531, 20.879], [8.291, 9.217, 17.162], [9.338, 7.271, 22.54], [6.811, 0.271, 22.742], [8.177, 5.427, 20.909], [9.088, 6.122, 18.489], [6.912, 2.105, 19.302], [0.086, 3.772, 24.135], [6.958, 9.265, 18.671], [2.675, 5.524, 23.029], [1.23, 5.525, 24.553], [9.342, 0.276, 22.544], [4.754, 8.313, 12.239], [4.089, 7.27, 22.545], [6.483, 2.019, 24.556], [4.422, 0.375, 20.411], [8.544, 0.689, 18.706], [0.208, 2.154, 20.402], [9.518, 0.431, 20.463], [5.52, 2.073, 20.801], [5.341, 6.062, 16.725], [5.921, 0.469, 18.823], [2.895, 9.018, 20.784], [0.086, 7.272, 24.127], [5.502, 9.154, 20.524], [1.557, 7.273, 22.735], [4.041, 9.02, 24.502], [7.925, 9.021, 23.021], [9.415, 4.223, 16.998], [3.832, 7.062, 18.796], [6.809, 7.272, 22.734], [1.232, 9.019, 24.552], [9.331, 7.008, 20.261], [9.29, 9.023, 24.497], [4.039, 5.525, 24.507], [6.651, 6.59, 14.438], [7.512, 4.866, 16.456], [3.689, 7.052, 14.822], [1.812, 5.648, 19.0], [6.768, 5.424, 18.611], [8.269, 3.598, 18.777], [5.882, 9.908, 11.624], [5.488, 0.918, 12.426], [3.13, 9.5, 15.997], [6.001, 1.128, 15.072], [0.379, 3.907, 18.473], [2.54, 8.142, 12.741], [1.268, 0.949, 17.329], [9.992, 5.347, 15.456], [5.934, 6.55, 12.236], [5.515, 5.416, 20.548], [2.185, 8.91, 18.103], [7.232, 9.184, 15.146], [5.689, 2.394, 13.878], [5.718, 8.773, 17.091], [7.177, 2.817, 12.726], [1.266, 2.429, 13.653], [0.522, 7.887, 11.897], [0.492, 0.956, 12.337], [0.808, 10.341, 19.797], [6.72, 7.383, 19.404]]}, "structure_after_r2SCAN": {"cell_angstrom": [10.5, 10.5, 30.0], "elements": "O O Si O O O O Si Si O O Si O O O Si O O Si Si Si O O Si O O O Si O O Si Si O O O O O Si Si O O O Si Si O O Si O O Si O O O O O O O O O Si O Si Si O O O O Si Si O O Si Hf O O O Hf Hf O O O Hf O Hf O Hf Hf O O Hf Hf O O O O Hf O O O O Hf Hf O Hf Hf O O O O O O O O O Hf Hf Hf Hf O O O O O Hf O O Hf O O O O Hf O O O Hf Hf O O O Hf O O O O O Ce Ce O Nb O O O O Ce O O Ce O O Ce Nb O O O O Ce O O", "tags": "1000101110101100011011011111001100111011010100010001010111100101000010001122121211112122222221222112121221121122111212221221111111121222112212211111111111111111111111111", "positions_angstrom": [[9.796, 2.442, 11.696], [0.514, 7.755, 8.239], [7.578, 5.099, 6.278], [5.448, 2.96, 7.632], [6.052, 3.882, 15.02], [6.96, 9.418, 6.06], [9.645, 0.597, 14.582], [6.982, 5.222, 15.331], [2.986, 0.35, 9.805], [1.35, 4.02, 5.693], [1.98, 9.697, 12.962], [0.034, 3.964, 6.678], [1.803, 0.765, 10.775], [3.885, 3.838, 18.454], [3.249, 5.728, 5.924], [6.077, 6.374, 8.531], [7.47, 6.648, 5.704], [9.849, 6.046, 9.881], [2.795, 3.428, 13.212], [3.808, 7.034, 6.688], [8.331, 2.985, 11.439], [7.626, 2.187, 10.186], [5.039, 7.69, 5.859], [9.628, 8.339, 12.213], [1.932, 6.911, 13.702], [7.481, 10.05, 10.501], [6.863, 8.9, 13.024], [9.274, 5.821, 11.336], [6.71, 7.757, 7.964], [0.316, 5.029, 7.869], [7.874, 0.744, 9.464], [2.752, 10.026, 16.305], [4.504, 6.445, 8.062], [2.979, 3.756, 7.765], [4.275, 0.834, 18.421], [4.152, 10.036, 10.605], [4.312, 2.828, 13.167], [4.164, 3.02, 8.589], [10.838, 6.436, 13.842], [9.897, 7.784, 13.787], [4.05, 3.232, 5.441], [1.973, 5.876, 9.716], [5.555, 2.891, 6.026], [2.675, 9.143, 19.146], [9.461, 0.794, 8.872], [3.743, 1.508, 8.997], [9.966, 0.881, 7.342], [1.296, 9.599, 15.796], [0.534, 10.145, 7.03], [2.902, 4.169, 6.173], [2.411, 9.718, 8.769], [6.203, 6.329, 10.127], [6.595, 4.036, 5.513], [8.22, 4.607, 11.232], [0.008, 2.388, 7.066], [8.499, 7.236, 11.675], [10.369, 5.575, 12.521], [2.338, 3.982, 11.728], [3.782, 6.095, 11.56], [0.559, 6.25, 8.88], [9.084, 4.483, 6.112], [3.096, 6.18, 14.666], [1.488, 8.949, 7.683], [4.173, 4.033, 9.882], [8.576, 0.774, 6.532], [6.12, 1.372, 5.85], [6.996, 5.216, 7.813], [7.029, 0.372, 6.786], [3.047, 4.98, 10.646], [2.605, 8.134, 6.797], [6.599, 0.377, 8.411], [6.583, 7.89, 6.34], [2.796, 2.11, 18.614], [9.536, 9.164, 20.052], [7.435, 5.658, 24.101], [2.516, 0.41, 22.295], [5.254, 3.899, 19.987], [3.627, 9.157, 22.577], [9.169, 2.159, 20.497], [10.293, 3.908, 22.097], [1.199, 5.617, 20.204], [10.545, 0.59, 16.348], [2.916, 4.619, 14.32], [10.589, 3.988, 19.961], [4.993, 2.16, 24.065], [4.845, 7.855, 16.333], [1.041, 0.406, 23.682], [5.046, 0.411, 22.101], [10.242, 2.16, 24.056], [3.63, 2.16, 22.586], [8.877, 5.657, 22.573], [10.24, 5.662, 24.052], [7.437, 9.153, 24.102], [3.876, 2.196, 20.487], [2.184, 2.158, 24.109], [6.292, 0.404, 23.686], [5.044, 3.907, 22.102], [1.708, 7.865, 19.31], [10.471, 2.56, 16.116], [7.763, 3.905, 22.294], [5.628, 7.419, 20.059], [6.29, 7.405, 23.68], [3.006, 6.486, 16.27], [6.291, 3.906, 23.687], [8.879, 2.157, 22.579], [6.586, 3.69, 18.358], [9.265, 9.878, 12.41], [2.514, 3.908, 22.296], [3.947, 5.664, 20.429], [9.091, 9.546, 16.61], [10.291, 7.406, 22.09], [7.763, 0.406, 22.292], [9.138, 5.588, 20.462], [9.96, 6.338, 18.068], [7.888, 2.245, 18.886], [1.038, 3.908, 23.685], [7.788, 9.38, 18.159], [3.627, 5.659, 22.579], [2.183, 5.66, 24.103], [10.295, 0.411, 22.094], [4.839, 8.29, 12.054], [5.041, 7.405, 22.095], [7.436, 2.154, 24.106], [5.384, 0.544, 19.973], [9.552, 0.885, 18.273], [1.19, 2.28, 19.946], [10.494, 0.557, 20.016], [6.499, 2.217, 20.386], [6.254, 6.166, 16.43], [6.883, 0.631, 18.377], [3.819, 9.146, 20.318], [1.038, 7.407, 23.677], [6.409, 9.306, 20.053], [2.51, 7.408, 22.285], [4.993, 9.156, 24.052], [8.877, 9.156, 22.571], [10.323, 4.363, 16.633], [4.689, 7.17, 18.328], [7.761, 7.407, 22.284], [2.185, 9.154, 24.102], [10.331, 7.169, 19.847], [10.242, 9.158, 24.047], [4.992, 5.66, 24.057], [7.25, 5.968, 13.908], [8.339, 4.76, 16.103], [4.552, 6.856, 14.377], [2.764, 5.785, 18.54], [7.752, 5.574, 18.27], [9.251, 3.748, 18.414], [5.915, 9.852, 11.59], [5.745, 0.855, 12.487], [4.018, 9.552, 15.435], [6.655, 1.031, 14.994], [1.329, 4.101, 18.067], [2.616, 8.323, 11.705], [2.273, 1.062, 16.824], [10.831, 5.581, 15.172], [5.975, 6.528, 12.281], [6.447, 5.566, 20.152], [3.202, 9.064, 17.612], [8.028, 9.692, 14.674], [6.023, 2.358, 13.897], [6.574, 8.886, 16.611], [7.423, 2.832, 12.793], [1.765, 2.282, 13.666], [0.453, 8.106, 11.316], [0.528, 0.885, 12.593], [1.767, 10.469, 19.285], [7.513, 7.542, 18.934]]}, "run_times": ["melt and quench of 2 cells with the learned potential PET-MAD, 64 runs (169 atoms): 2,095 to 5,695 s each on 4 vCPUs (AMD EPYC, Intel Xeon).", "r²SCAN relaxation, 127 runs (169 atoms): 546 to 6,864 s each on 16 vCPUs (AMD EPYC, Intel Xeon).", "HSE06 single point, 4 runs (169 atoms): 672 to 1,962 s each on 16 vCPUs (AMD EPYC, Intel Xeon).", "r²SCAN relaxation, with no result as it passed its time limit: 21,604 s on 16 vCPUs (Intel Xeon)."]}